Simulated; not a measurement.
{"formula": "Na5Mo2F13", "space_group": "C2/m", "property": "band gap", "method": {"name": "HSE06, without phonons or spin–orbit coupling", "program": "dft", "known_error": "In our one test on a magnet of a 4d or 5d metal HSE06's gap was about 2 eV wider than the measured one, and in 44 magnetic insulators of 3d metals it missed by 0.7 eV on average."}, "notes": ["Excitations within a partly filled d shell can absorb light far below this gap.", "An atomic sphere holds only a third to three quarters of a 4d or 5d ion's spin.", "Coordinates of k are in the reciprocal axes of the conventional cell.", "The remaining notes are on the crystal's structure and ground state.", "The gap in r²SCAN+U may be too narrow, but a U on Mo or W can also open a gap in a crystal that is really a metal.", "r²SCAN+U can choose the wrong magnetic order, or give one to a crystal that really has none."], "caution": "The crystal's structure or ground state is in some doubt; see the notes after the results.", "values": {"band_gap_eV": 3.97, "gap_type": "direct", "valence_top_at": "zone-boundary point k = (0.5, 0.5, 0)", "conduction_bottom_at": "zone-boundary point k = (0.5, 0.5, 0)", "least_direct_gap_eV": 3.97, "sizes_of_the_largest_moments_within_atomic_spheres_μB": {"Mo": 1.16}}, "structure": {"cell": {"a": 11.421, "b": 5.436, "c": 8.302, "beta": 97.01}, "sites": [["Na", "2a", 0, 0, 0], ["Na", "4i", 0.1623, 0, 0.4258], ["Na", "4i", 0.28, 0, 0.8463], ["Mo", "4i", 0.4262, 0, 0.2593], ["F", "2d", 0, 0.5, 0.5], ["F", "8j", 0.0594, 0.2619, 0.2461], ["F", "8j", 0.1344, 0.2795, 0.9256], ["F", "8j", 0.1824, 0.2621, 0.6434]], "relaxed_in": "r²SCAN+U (U = 2.7 eV on Mo)", "starting_structure": "a calculated one from the Open Quantum Materials Database"}, "ground_state": {"method": "r²SCAN+U", "program": "dft", "energy_above_hull_meV_per_atom": 0, "band_gap_eV": 3.65, "magnetic_order": "antiferromagnetic"}, "notes_on_the_results": {"notes": ["The remaining notes are on the crystal's structure and ground state.", "In rougher runs, whose k-points may differ, another magnetic order lies only 2.0 meV per Mo above the one that is given, and has a gap in r²SCAN+U that is about 0.3 eV narrower."]}, "run_times": {"this_property": ["HSE06 single point with band energies, 2 runs (20 atoms, 30 k-points, bands at 5 k-points, spin-polarised): 56 to 86 s each on 16 vCPUs.", "PBEsol+U single point, 2 runs (20 atoms, 15 k-points, spin-polarised): 14 to 15 s each on 4 vCPUs (Intel Xeon).", "PBEsol+U search for the lowest filling of the orbitals (20 atoms, 15 k-points, spin-polarised, light settings): 40 s on 4 vCPUs (Intel Xeon).", "Together these used 42 vCPU-minutes."]}}